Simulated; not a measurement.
{"formula": "TiOsSi", "space_group": "Ima2", "property": "electric field gradients and quadrupole couplings", "method": {"name": "r²SCAN", "program": "dft", "known_error": "These runs use's own PAW data, which differ from the ground state's."}, "notes": ["The gradients are for atoms at rest. Vzz is the tensor's principal value of largest size. A coupling is the size of eQVzz/h, for the isotope's tabulated quadrupole moment Q (Stone, IAEA, INDC(NDS)-0833, 2021). A site's number counts its element's sites in the structure's order.", "Spin–orbit coupling is left out, which can move the gradients at and beside Os. In our tests it moved some heavy elements' by next to nothing, and Bi's in Bi₂Se₃ by over half."], "caution": "Some of these results are doubtful; see the notes after them.", "structure": {"cell": {"a": 7.091, "b": 11.164, "c": 6.471}, "sites": [["Ti", "4b", 0.25, 0.0035, 0], ["Ti", "4b", 0.25, 0.2241, 0.3521], ["Ti", "4b", 0.25, 0.6961, 0.8777], ["Os", "4a", 0, 0, 0.3287], ["Os", "8c", 0.0358, 0.6269, 0.2075], ["Si", "4b", 0.25, 0.0322, 0.5905], ["Si", "8c", 0.0072, 0.6673, 0.579]], "relaxed_in": "r²SCAN", "starting_structure": "a calculated one from the Materials Project"}, "values": {"sites": {"Ti1": {"Vzz_1e21_V_per_m2": -2.42, "asymmetry": 0.44, "isotope": "49Ti", "quadrupole_coupling_size_MHz": 14.5, "highest_NQR_line_MHz": 3.04}, "Ti2": {"Vzz_1e21_V_per_m2": 1.51, "asymmetry": 0.07, "isotope": "49Ti", "quadrupole_coupling_size_MHz": 9.03, "highest_NQR_line_MHz": 1.93}, "Ti3": {"Vzz_1e21_V_per_m2": -3.62, "asymmetry": 0.7, "isotope": "49Ti", "quadrupole_coupling_size_MHz": 21.6, "highest_NQR_line_MHz": 4.39}, "Os1": {"Vzz_1e21_V_per_m2": 23.4, "asymmetry": 0.22, "Vzz_axis": "at 85° to its shortest bond (to Si)", "isotope": "189Os", "quadrupole_coupling_size_MHz": 487, "highest_NQR_line_MHz": 245}, "Os2": {"Vzz_1e21_V_per_m2": -6.58, "asymmetry": 0.93, "Vzz_axis": "at 58° to its shortest bond (to Si)", "isotope": "189Os", "quadrupole_coupling_size_MHz": 137, "highest_NQR_line_MHz": 77.6}, "Si1": {"Vzz_1e21_V_per_m2": -2.77, "asymmetry": 0.38}, "Si2": {"Vzz_1e21_V_per_m2": 2.06, "asymmetry": 0.11}}}, "ground_state": {"method": "r²SCAN", "program": "dft", "energy_above_hull_meV_per_atom": 0, "magnetic_order": "none"}, "notes_on_the_results": {"notes": ["By Löwdin's projections in the DFT code, Os1's d orbitals hold 7.18 electrons, and dxy + dx²−y² − (dxz + dyz)/2 − dz² is −0.13, with z along the axis of Vzz; Os2's d orbitals hold 7.17 electrons, and dxy + dx²−y² − (dxz + dyz)/2 − dz² is +0.06, with z along the axis of Vzz. These counts move charge from anions to cations, so they compare only between sites with like neighbours, and to about 0.03 electron. A positive imbalance makes Vzz more positive, but uneven p orbitals, which aren't counted, often outweigh it.", "At Ti1, Ti2, Ti3, Si1 and Si2, a coarser mesh of k-points may change the gradient by up to a quarter, or by 0.04 × 10²¹ V/m² where it is small.", "We haven't compared a gradient at Os1 and Os2 with measurement, so the known error doesn't cover it.", "Where the asymmetry is near 1, Vzz's sign and axis say little.", "The remaining notes are on the crystal's structure and ground state.", "Learned potentials relaxed some other structures of this formula and put them higher, and DFT didn't calculate them, so one may still be lower."]}, "run_times": {"this_property": ["r²SCAN single point with electric field gradients (18 atoms, 720 k-points): 2.7 min on 4 vCPUs (Intel Xeon).", "r²SCAN single point with electric field gradients on a coarser k-mesh as a check (18 atoms, 384 k-points): 2.0 min on 4 vCPUs (Intel Xeon).", "r²SCAN single point (18 atoms, 384 k-points): 35 s on 16 vCPUs (AMD EPYC).", "Together these used 28 vCPU-minutes."]}}